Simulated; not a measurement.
{"formula": "C16H22ORu", "space_group": "P-1", "property": "band gap", "method": {"name": "HSE06, without phonons or spin–orbit coupling, but for the values that name the coupling", "program": "dft", "known_error": "In our tests on crystals of molecules or rare-gas atoms, HSE06's gap was 2 to 4.6 eV narrower than our G₀W₀'s and 3.8 narrower than one measured band gap, though 0.3 above one edge of absorption."}, "notes": ["If this gap lies between the filled and the empty d levels of Ru, excitations within that shell can absorb light far below it.", "Coordinates of k are in the reciprocal axes of the conventional cell."], "values": {"band_gap_eV": 4.51, "gap_type": "direct", "valence_top_at": "zone-boundary point k = (0.5, −0.5, 0)", "conduction_bottom_at": "zone-boundary point k = (0.5, −0.5, 0)", "least_direct_gap_eV": 4.51, "band_gap_with_spin_orbit_eV": 4.5}, "structure": {"cell": {"a": 7.254, "b": 8.39, "c": 11.68, "alpha": 99.8, "beta": 100.08, "gamma": 108.7}, "sites": [["Ru", "2i", 0.1558, 0.1937, 0.2341], ["H", "2i", 0.0281, 0.2262, 0.0013], ["H", "2i", 0.0276, 0.1504, 0.784], ["H", "2i", 0.0672, 0.3672, 0.5069], ["H", "2i", 0.0723, 0.5701, 0.6654], ["H", "2i", 0.0395, 0.1969, 0.5796], ["H", "2i", 0.1113, 0.4519, 0.7717], ["H", "2i", 0.139, 0.6903, 0.1428], ["H", "2i", 0.2056, 0.7813, 0.8737], ["H", "2i", 0.2249, 0.0888, 0.8614], ["H", "2i", 0.2379, 0.7788, 0.6008], ["H", "2i", 0.2346, 0.6919, 0.3683], ["H", "2i", 0.2461, 0.9597, 0.3461], ["H", "2i", 0.2506, 0.5121, 0.005], ["H", "2i", 0.2801, 0.324, 0.5713], ["H", "2i", 0.3519, 1.003, 0.6176], ["H", "2i", 0.3716, 0.917, 0.7446], ["H", "2i", 0.3566, 0.4741, 0.4251], ["H", "2i", 0.3977, 0.7483, 0.2047], ["H", "2i", 0.4114, 0.1706, 0.4407], ["H", "2i", 0.419, 0.4147, 0.8449], ["H", "2i", 0.4342, 0.6145, 0.6938], ["H", "2i", 0.4783, 0.3636, 0.0807], ["C", "2i", 0.0224, 0.5285, 0.742], ["C", "2i", 0.0551, 0.684, 0.8408], ["C", "2i", 0.0901, 0.0494, 0.7893], ["C", "2i", 0.0863, 0.9385, 0.6797], ["C", "2i", 0.0785, 0.3233, 0.0855], ["C", "2i", 0.099, 0.1378, 0.4077], ["C", "2i", 0.123, 0.2642, 0.5219], ["C", "2i", 0.2016, 0.581, 0.2929], ["C", "2i", 0.2522, 0.6422, 0.1824], ["C", "2i", 0.2703, 0.905, 0.6602], ["C", "2i", 0.2568, 0.4871, 0.0943], ["C", "2i", 0.2655, 0.0948, 0.3794], ["C", "2i", 0.2675, 0.0831, 0.1273], ["C", "2i", 0.3217, 0.4698, 0.3299], ["C", "2i", 0.4422, 0.4166, 0.2612], ["C", "2i", 0.454, 0.4637, 0.1429], ["O", "2i", 0.3424, 0.0122, 0.0677]], "relaxed_in": "r²SCAN+rVV10", "starting_structure": "a measured one from the Crystallography Open Database"}, "ground_state": {"method": "r²SCAN+rVV10", "program": "dft", "energy_above_hull_meV_per_atom": 144, "band_gap_eV": 3.63, "magnetic_order": "none"}, "notes_on_the_results": {"notes": ["The gap with spin–orbit coupling is HSE06's, less the 0.01 eV that the coupling takes from the gap in r²SCAN on this structure.", "The remaining notes are on the crystal's structure and ground state.", "Its volume ends 7% smaller than in the measured structure from which it began. The calculation leaves out thermal and zero-point expansion."]}, "run_times": {"this_property": ["HSE06 single point with band energies (80 atoms, 12 k-points, bands at 6 k-points): 29 s on 32 vCPUs (AMD EPYC).", "r²SCAN single point, 2 runs (80 atoms): 12 s (18 k-points) and 23 s (60 k-points) on 16 vCPUs.", "r²SCAN single point with band energies, 2 runs (80 atoms, 18 k-points): 18 s (bands at 47 k-points) and 29 s (bands at 77 k-points) on 16 vCPUs (AMD EPYC).", "r²SCAN+SOC single point with band energies (80 atoms, 18 k-points, with a search for the band edges over many further k-points): 27 s on 16 vCPUs (Intel Xeon).", "Together these used 45 vCPU-minutes.", "Of these, the runs added for a study of the band edges with spin–orbit coupling (methods run: r²SCAN, r²SCAN+SOC) used 29 vCPU-minutes.", "A calculation may also rest on runs that weren't added for it."]}}